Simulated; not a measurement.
{"formula": "Cu5Al", "space_group": "C2/m", "property": "Bader charges", "method": {"name": "r²SCAN, with Bader's analysis of the density", "program": "our DFT code", "known_error": "In our tests on over 100 crystals, our DFT code's and VASP's mean charges of an element differed by 0.01 e in the median, and by about 0.3 e at most, in perchlorates, where our DFT code's match a calculation with all the electrons."}, "notes": ["Sites are numbered by element in the order of the structure's list, and are given only where an element's atoms differ by 0.05 e or more.", "A Bader charge is not an oxidation state: in a salt it's usually smaller, and in an alloy it also counts how the atoms share the space.", "Our own script averages the atoms' charges, and gives any maximum of the density on a bond between two like atoms of a non-metal or metalloid to those atoms.", "Electrons between the atoms, as in an electride, count as an atom's unless the density has a maximum there."], "structure": {"cell": {"a": 8.13, "b": 3.603, "c": 5.133, "beta": 108.73}, "sites": [["Cu", "2a", 0, 0, 0], ["Cu", "4i", 0.3329, 0, 0.6694], ["Cu", "4i", 0.3338, 0, 0.1646], ["Al", "2c", 0, 0, 0.5]], "relaxed_in": "r²SCAN", "starting_structure": "a calculated one from the Alexandria database"}, "values": {"mean_charges_e": {"Cu": -0.33, "Al": 1.64}, "charges_of_unlike_sites_e": {"Cu1": -0.27, "Cu2": -0.4, "Cu3": -0.28}, "mean_basin_volumes_Å3": {"Cu": 12.8, "Al": 7.0}}, "ground_state": {"method": "r²SCAN", "program": "our DFT code", "energy_above_hull_meV_per_atom": 8, "magnetic_order": "none"}, "notes_on_the_results": {"notes": ["The remaining notes are on the crystal's structure and ground state.", "The crystal lies 8 meV per atom above another structure of this formula, one from Alexandria in space group P-62m."]}, "run_times": {"this_property": ["Our DFT code, r²SCAN single point with Bader charges (6 atoms, 1,200 k-points): 37 s on 4 vCPUs (AMD EPYC)."]}}